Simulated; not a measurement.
{"formula": "FrMgCoF6", "space_group": "Imma", "property": "magnetic ground state among collinear orders", "method": {"name": "r²SCAN+U (U = 2.3 eV on Co)", "program": "dft", "known_error": "On oxides and halides with a U in our tests, it told rightly whether a magnet has a net moment or is an antiferromagnet in 158 of 184, missed measured ordered moments by 0.3 μB on average, and gave an order to 10 of 11 that really have none."}, "notes": ["The moments are spins alone, and a site's is that within a sphere whose radius is about 0.4 of its atom's shortest bond.", "A label such as F3 counts that element's sites, in the structure's order.", "The values with spin–orbit coupling rest on a further run, with no atom moved and the spins started along c. All the others leave it out.", "Nearly all the compounds of Fr from which the hull is built are copies of like elements' compounds, so a missing competing phase is likelier than usual.", "In our tests on five chlorides and bromides, the gap in r²SCAN with a U was up to 1.5 eV too narrow. We have tested no fluoride, whose gap may be several eV too narrow."], "caution": "Some of these results are doubtful; see the notes after them.", "structure": {"cell": {"a": 7.357, "b": 7.284, "c": 10.258}, "sites": [["Fr", "4e", 0, 0.25, 0.6311], ["Mg", "4a", 0, 0, 0], ["Co", "4c", 0.25, 0.25, 0.25], ["F", "4e", 0, 0.25, 0.3162], ["F", "4e", 0, 0.25, 0.9347], ["F", "16j", 0.1949, 0.0617, 0.1293]], "relaxed_in": "r²SCAN+U (U = 2.3 eV on Co)", "starting_structure": "a guess, made by putting other elements into another crystal's structure, with its cell estimated from like compounds, by learned potentials and a fit to DFT's volumes"}, "values": {"magnetic_order": "antiferromagnetic", "kind_of_order_is_decided_in_this_method": true, "net_moment_μB_per_formula_unit": 0.0, "site_moments_μB": {"Co": [3.15, -3.15], "F3": [0.11, -0.11]}, "with_spin_orbit": {"sizes_of_spin_moments_μB": {"Co": 3.15}}, "without_it_on_the_same_k_points": {"sizes_of_spin_moments_μB": {"Co": 3.15}}, "list_of_orders": [{"order": "the ground state's order (spins opposed in all of the Co–Co pairs at 3.67 Å, all at 6.30 Å and none at 7.29 Å)", "energy_meV_per_magnetic_atom": -23}, {"order": "spins opposed in all of the Co–Co pairs at 3.67 Å, half at 6.30 Å and 3/5 at 7.29 Å", "energy_meV_per_magnetic_atom": -22}, {"order": "spins opposed in all of the Co–Co pairs at 3.67 Å, none at 6.30 Å and 4/5 at 7.29 Å", "energy_meV_per_magnetic_atom": -22}, {"order": "spins opposed in half of the Co–Co pairs at 3.67 Å, half at 6.30 Å and 3/5 at 7.29 Å", "energy_meV_per_magnetic_atom": -11.5}, {"order": "parallel spins", "energy_meV_per_magnetic_atom": 0}]}, "ground_state": {"method": "r²SCAN+U", "program": "dft", "energy_above_hull_meV_per_atom": 0}, "notes_on_the_results": {"notes": ["By their coarse meshes of k-points, the list's energies can be several meV off.", "Spins are opposed in all of the Co–Co pairs at 3.68 Å. The spins form alternating (101) layers, 3.0 Å apart.", "This is the lowest state found from ten collinear starts. The list's distances and energies, per Co, are from rougher runs with fewer k-points, on the structure relaxed from parallel spins. With the two compared states relaxed and with the full k-points, this state lies 24 meV per Co below parallel spins. The list leaves out further states, from −11.4 up.", "The electrons with a U may settle in several states, and this is the lowest that a search found in this cell."]}}